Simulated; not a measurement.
{"formula": "Ag2Nb4O7(SeO3)4", "space_group": "P-1", "property": "band gap under pressure", "method": {"name": "r²SCAN, from cells of slightly less and more volume with the shape and atoms relaxed, at 0 K", "program": "dft", "known_error": "In our tests of r²SCAN on nine mostly stiff crystals without moments, the gap's dE/d ln V was on average 1.0 eV from the measured one and its dE/dP 7 meV per GPa, though a soft crystal's error per GPa can be many times that."}, "notes": ["The remaining notes are on the crystal's structure and ground state.", "r²SCAN puts Cu's and Ag's filled d levels too high, so such a compound's gap is typically 0.8 to 1.5 eV too narrow, and can close."], "caution": "Some of these results are doubtful; see the notes after them.", "values": {"gap_slope_with_pressure_meV_per_GPa": null, "gap_slope_with_log_volume_eV": null, "least_direct_gap_slope_with_log_volume_eV": null, "hydrostatic_bulk_modulus_GPa": 57.8}, "structure": {"cell": {"a": 3.951, "b": 10.208, "c": 10.978, "alpha": 73.55, "beta": 89.85, "gamma": 81.72}, "sites": [["Ag", "2i", 0.3037, 0.5556, 0.365], ["Nb", "2i", 0.0703, 0.9461, 0.1812], ["Nb", "2i", 0.1685, 0.686, 0.7978], ["Se", "2i", 0.1552, 0.3238, 0.9154], ["Se", "2i", 0.2059, 0.2121, 0.5115], ["O", "1a", 0, 0, 0], ["O", "2i", 0.0431, 0.8713, 0.8035], ["O", "2i", 0.0668, 0.8566, 0.3749], ["O", "2i", 0.1046, 0.7351, 0.1748], ["O", "2i", 0.1104, 0.7306, 0.611], ["O", "2i", 0.1487, 0.6212, 0.9903], ["O", "2i", 0.1942, 0.4753, 0.8047], ["O", "2i", 0.2386, 0.3626, 0.5392], ["O", "2i", 0.3729, 0.3238, 0.2034], ["O", "2i", 0.4672, 0.0738, 0.8079]], "relaxed_in": "r²SCAN", "starting_structure": "a guess, made by putting other elements into another crystal's structure, and relaxing or resizing it with learned potentials"}, "ground_state": {"method": "r²SCAN", "program": "dft", "energy_above_hull_meV_per_atom": 0, "band_gap_eV": 1.94, "magnetic_order": "none"}, "notes_on_the_results": {"notes": ["With 2% less and more volume (steps of 0.02 in ln V), and the shape and atoms relaxed, the pressure changes by +1.24 and −1.07 GPa, which is a bulk modulus of 57.8 GPa. Each 1% of volume changes a by 0.27%, b by 0.31% and c by 0.44%, and the angles too.", "The r²SCAN gap changes by +4 meV when squeezed and by +17 meV when stretched. Those make no single slope. The squeezed side alone gives a dE/d ln V of −0.19 eV and the stretched side 0.83, and neither counts as a result.", "The least direct gap changes by −20 meV when squeezed and by +35 meV when stretched. Those make no single slope. The squeezed side alone gives a dE/d ln V of 0.98 eV and the stretched side 1.77, and neither counts as a result."]}, "run_times": {"this_property": ["r²SCAN relaxation in a fixed cell, 11 runs (29 atoms, 120 k-points): from 58 s (4 steps) to 2.1 min (8 steps) on 16 vCPUs (AMD EPYC), summing to 17 min.", "r²SCAN single point with band energies, 3 runs (29 atoms, bands at 48 k-points): from 14 s (24 k-points) to 16 s (20 k-points) on 16 vCPUs (AMD EPYC), summing to 46 s.", "Together these used 4.8 vCPU-hours."]}}